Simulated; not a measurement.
{"formula": "HfZr3S8", "space_group": "R-3m", "property": "Seebeck coefficient against doping and temperature", "of": {"carriers": "holes"}, "method": {"name": "Boltzmann equation at a constant relaxation time, on HSE06's bands with spin–orbit coupling, as our own script fitted them to its levels and r²SCAN's", "program": "The DFT code and BoltzTraP2 26.3.1", "known_error": "In our only tests with gaps over 1 eV in r²SCAN, on three oxides and TiCoSb, whose gaps reach 2.2 eV, it fell short of all 14 measured coefficients, typically by a third."}, "notes": ["BoltzTraP2 interpolated the bands from 479 k-points that symmetry leaves distinct, and misses further points near the edges by about 2 meV.", "Each mass is that of one parabolic band with as many holes and the same conductivity or Seebeck coefficient.", "The values without an axis are for grains of all orientations side by side.", "While one sign of carrier conducts, the coefficient depends on how the relaxation time changes with energy, and not on its length. The second set of values has scattering in proportion to the density of states, which in doped crystals missed measurements by more, nearly always falling short, and sometimes had the wrong sign.", "Doping only moves the Fermi level in the static crystal's bands, which is crude at 10²¹ per cm³. Phonon drag and polarons are left out, and whether the crystal can be so doped or so heated isn't calculated.", "The remaining notes are on the crystal's structure and ground state.", "The gap in r²SCAN+rVV10 is typically 20 to 30% too narrow, by our tests."], "caution": "Some of these results are doubtful; see the notes after them.", "values": {"net_doping_per_cm3": [1e+18, 1e+19, 1e+20, 1e+21], "seebeck_coefficient_microvolt_per_K": {"300 K": [608, 410, 213, 58], "600 K": [679, 481, 284, 108], "900 K": [726, 528, 330, 145]}, "seebeck_coefficient_with_scattering_by_density_of_states_microvolt_per_K": {"300 K": [598, 400, 204, 35], "600 K": [656, 457, 259, 76], "900 K": [692, 494, 296, 108]}, "seebeck_coefficient_by_axis_microvolt_per_K": {"a": {"300 K": [636, 439, 244, 81], "600 K": [723, 525, 327, 138], "900 K": [767, 569, 371, 174]}, "c": {"300 K": [596, 398, 199, 33], "600 K": [651, 453, 254, 71], "900 K": [687, 489, 291, 104]}}, "conductivity_over_relaxation_time_1e18_per_ohm_m_s": {"300 K": [0.031, 0.31, 3.1, 30], "600 K": [0.03, 0.3, 3.0, 30], "900 K": [0.03, 0.3, 3.0, 30]}, "conductivity_over_relaxation_time_by_axis_1e18_per_ohm_m_s": {"a": {"300 K": [0.013, 0.13, 1.4, 23], "600 K": [0.018, 0.18, 1.9, 25], "900 K": [0.022, 0.22, 2.2, 27]}, "c": {"300 K": [0.065, 0.65, 6.4, 44], "600 K": [0.056, 0.55, 5.4, 40], "900 K": [0.047, 0.47, 4.6, 36]}}, "undoped_seebeck_coefficient_microvolt_per_K": {"900 K": -207}, "undoped_seebeck_coefficient_with_scattering_by_density_of_states_microvolt_per_K": {"900 K": -429}, "undoped_seebeck_coefficient_by_axis_microvolt_per_K": {"a": {"900 K": -446}, "c": {"900 K": 275}}, "undoped_conductivity_over_relaxation_time_1e18_per_ohm_m_s": {"900 K": 0.00076}, "undoped_conductivity_over_relaxation_time_by_axis_1e18_per_ohm_m_s": {"a": {"900 K": 0.00076}, "c": {"900 K": 0.00076}}, "undoped_carriers_of_each_sign_per_cm3": {"900 K": 1e+16}, "fermi_level_below_the_valence_band_top_eV": {"300 K": [-0.13, -0.07, 0.0, 0.16], "600 K": [-0.3, -0.18, -0.05, 0.14], "900 K": [-0.48, -0.3, -0.12, 0.12]}, "conductivity_mass_in_electron_masses": {"300 K": [0.92, 0.92, 0.92, 0.93], "600 K": [0.92, 0.92, 0.93, 0.93], "900 K": [0.93, 0.93, 0.93, 0.94]}, "seebeck_mass_in_electron_masses": {"300 K": [2.4, 2.4, 2.3, 2.0], "600 K": [2.1, 2.1, 2.1, 2.0], "900 K": [2.0, 2.0, 2.0, 1.9]}, "highest_power_factor_over_relaxation_time_1e10_W_per_m_K2_s": {"300 K": 15, "600 K": 36, "900 K": 63}, "doping_at_that_power_factor_per_cm3": {"300 K": 2e+20, "600 K": 7e+20, "900 K": 1e+21}, "seebeck_coefficient_at_that_power_factor_microvolt_per_K": {"300 K": 162, "600 K": 135, "900 K": 145}, "gap_of_these_bands_eV": 1.6}, "structure": {"cell": {"a": 7.334, "c": 18.008}, "sites": [["Hf", "3a", 0, 0, 0], ["Zr", "9e", 0.5, 0, 0], ["S", "6c", 0, 0, 0.2533], ["S", "18h", 0.1653, 0.8347, 0.0798]], "relaxed_in": "r²SCAN+rVV10", "starting_structure": "a calculated one from the Alexandria database"}, "ground_state": {"method": "r²SCAN+rVV10", "program": "dft", "energy_above_hull_meV_per_atom": 8, "magnetic_order": "none"}, "notes_on_the_results": {"notes": ["The bands are r²SCAN's, corrected by a fit to HSE06's own levels at 37 k-points. Near the edges the fit misses a point that is left out of it by about 3 meV, on average.", "The bands have a gap of 1.60 eV, against a gap of 1.12 eV in r²SCAN with spin–orbit coupling.", "Within 0.3 eV of their top, the valence bands have maxima at a point near k = (0.12, 0.13, 0) (one valley), at Γ (one valley, 0.04 eV lower) and at Γ (one valley, 0.19 eV lower). Here k is in the reciprocal axes of the conventional cell. Valleys with a barrier of under 15 meV between them count as one.", "The undoped values hang on the gap, and the coefficient above all on the assumption that electrons and holes have the same relaxation time. At 900 K they hold only for a perfect crystal, since a real one's defects can outnumber so few carriers. At 900 K the coefficient can be tens of μV/K off, since the sums count no state over 18 kT from the Fermi level. At 300 and 600 K the gap is too wide for the sums to give them.", "The highest power factor is sought among the dopings of 10¹⁷ to 10²¹ per cm³ that give the coefficient the carriers' own sign, and leave the Fermi level within 0.5 eV of the gap. At 900 K it is still rising at one of those limits.", "The remaining notes are on the crystal's structure and ground state.", "The crystal's relaxation began in space group C2/m with 12 atoms in the primitive cell, and ended within 0.03 Å of the higher symmetry of space group R-3m."]}, "run_times": {"this_property": ["r²SCAN single point, 2 runs (12 atoms): 11 s (3×3×3 k-mesh) and 15 s (5×5×5 k-mesh) on 4 vCPUs (AMD EPYC).", "r²SCAN single point with band energies (12 atoms, 3×3×3 k-mesh, bands at 78 k-points): 9 s on 16 vCPUs (AMD EPYC).", "r²SCAN single point with band energies (12 atoms, 3×3×3 k-mesh, bands at 14 k-points): 11 s on 4 vCPUs (AMD EPYC).", "r²SCAN+SOC single point with band energies, 9 runs (12 atoms, 3×3×3 k-mesh): from 8 s (bands at 7 k-points) to 39 s (bands at 114 k-points) on 16 vCPUs, summing to 3.5 min.", "Gaussian-process model of a hybrid's correction to the bands, 3 runs: 2 to 3 s each on 4 vCPUs (AMD EPYC), summing to 7 s.", "HSE06+SOC single point with band energies, 2 runs (12 atoms, 16 k-points, light settings): 1.8 min (bands at 12 k-points) and 2.9 min (bands at 18 k-points) on 16 vCPUs.", "BoltzTraP2, band interpolation and Boltzmann transport (12 atoms, 11 bands, 479 irreducible k-points): 7 s on 4 vCPUs (AMD EPYC).", "BoltzTraP2, band interpolation and search for valleys (12 atoms, 11 bands, 479 irreducible k-points): 5 s on 4 vCPUs (AMD EPYC).", "Together these used 2.3 vCPU-hours."]}}